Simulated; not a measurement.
{"formula": "Nb4WMo", "space_group": "Cmmm", "property": "relaxed structure and formation energy", "method": {"name": "r²SCAN", "program": "dft", "known_error": "On alloys and other crystals with few anions or none in our tests, it missed measured formation enthalpies by 0.05 eV per atom and volumes by 1.5% on average. Its competing phases and elements may have used any of our builds. Put on one zero, their energies agreed within 0.13 meV per atom in nine of ten, but about one magnetic run in fifty ended in another state."}, "notes": ["A learned potential took the relaxation's first steps, and DFT finished it. No distortion of lower symmetry was looked for, except any that an order of spins or orbitals brings, so the crystal may be unstable against one.", "The values with spin–orbit coupling rest on a further run, with no atom moved. All the others leave it out.", "The hull is built from a list of measured and predicted phases of these elements, in the same method. Most of those were relaxed by a learned potential and then loosely by DFT, which in a few left the potential's cell as it was.", "In our tests the cohesive energies of 22 transition metals missed by 0.4 eV per atom on average, and a compound carries its elements' errors in proportion.", "The states at the Fermi level are averaged over about 0.1 eV.", "A label such as Nb1 counts that element's sites, in the structure's order.", "The formation energy is relative to bcc Nb, bcc W and bcc Mo.", "Our list of phases has no other structure of this formula, so none was compared."], "values": {"formation_energy_eV_per_atom": -0.062, "energy_above_hull_meV_per_atom": 8, "cohesive_energy_eV_per_atom": 6.62, "band_gap_eV": 0.0, "states_at_fermi_level_per_eV_per_atom": 0.9, "unenhanced_sommerfeld_coefficient_mJ_per_K2_per_mol_of_atoms": 2.13, "density_g_per_cm3": 10.5, "volume_Å3_per_atom": 17.16, "magnetic_order": "none", "formation_energy_with_spin_orbit_eV_per_atom": -0.056, "band_gap_with_spin_orbit_eV": 0.0, "states_at_fermi_level_with_spin_orbit_per_eV_per_atom": 0.88, "dimensions_of_bonding": 3, "is_polar": false, "nearest_neighbours_Å": {"Nb–Mo": 2.78, "Nb–W": 2.78}, "neighbours": {"Nb1": "2 Mo at 2.79 Å, 3 W (2 at 2.79 and 1 at 3.33 Å) and 9 Nb at 2.87 to 3.24 Å", "Nb2": "2 W at 2.78 Å, 3 Mo (2 at 2.78 and 1 at 3.34 Å) and 9 Nb at 2.88 to 3.24 Å", "W": "10 Nb (4 at 2.78, 4 at 2.79 and 2 at 3.33 Å) and 4 Mo at 3.24 Å", "Mo": "10 Nb (4 at 2.78, 4 at 2.79 and 2 at 3.34 Å) and 4 W at 3.24 Å"}, "lowest_mixture_of_other_formulas": [{"formula": "Nb2Mo", "space_group": "I4/mmm", "share_of_atoms": 0.5, "formation_energy_eV_per_atom": -0.1, "structure_is_from": "Alexandria"}, {"formula": "NbW", "space_group": "Fd-3m", "share_of_atoms": 0.333, "formation_energy_eV_per_atom": -0.058, "structure_is_from": "OQMD"}, {"formula": "Nb", "share_of_atoms": 0.167}], "energy_above_that_mixture_meV_per_atom": 8}, "structure": {"cell": {"a": 4.576, "b": 9.836, "c": 4.576}, "sites": [["Nb", "4i", 0, 0.3383, 0], ["Nb", "4j", 0, 0.1606, 0.5], ["W", "2a", 0, 0, 0], ["Mo", "2c", 0.5, 0, 0.5]], "relaxed_in": "r²SCAN", "before_relaxation": {"source": "a calculated one from the Alexandria database", "space_group": "Cmmm", "cell": {"a": 4.592, "b": 9.899, "c": 4.593}, "sites": [["Nb", "4i", 0, 0.3382, 0], ["Nb", "4j", 0, 0.1608, 0.5], ["W", "2a", 0, 0, 0], ["Mo", "2c", 0.5, 0, 0.5]]}}, "notes_on_the_results": {"notes": ["The relaxed crystal is itself among the listed phases, one from Alexandria.", "No lower state came from starting with parallel or opposed spins."]}, "run_times": {"relaxation_and_ground_state": ["The learned potential PET-MAD, first guess at the structure, which DFT may not use (6 atoms): 15 s on 4 vCPUs (AMD EPYC).", "r²SCAN single point, 12 runs (6 atoms): from 6 s (320 k-points, light settings) to 19 s (320 k-points, spin-polarised, light settings) on 4 vCPUs, summing to 2.5 min.", "r²SCAN relaxation (6 atoms, 420 k-points, 5 steps): 16 s on 4 vCPUs (Intel Xeon).", "r²SCAN single point with band energies (6 atoms, 432 k-points, bands at 342 k-points): 11 s on 16 vCPUs (AMD EPYC).", "r²SCAN single point with density of states (6 atoms, 256 k-points, 2,048-point k-mesh for the density of states): 17 s on 4 vCPUs (AMD EPYC).", "r²SCAN+SOC single point with density of states (6 atoms, 256 k-points, 2,048-point k-mesh for the density of states): 19 s on 16 vCPUs (AMD EPYC).", "Together these used 21 vCPU-minutes."]}}